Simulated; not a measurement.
{"fragment": "SiI3N(C(CH3)(NCH3))(CH3)", "formula": "SiC4H9N2I3", "face": "CoSi₂(111)", "about": "Part of a network of reactions for the thermal atomic layer deposition of CoSi2 on itself. The slab was cut from the crystal at rev-vdW-DF2's lattice (a = 5.349 Å), and is 10.7 Å thick, with its lowest 50% of atoms held and Si outermost. In rev-vdW-DF2 it had the lowest surface energy of 18 endings of 9 low-index faces that aren't polar, each in its smallest cell, at chemical potentials midway between those of the film's equilibria with its two neighbouring solids. In rev-vdW-DF2's tests of this slab with Cl, CO and an adatom, a finer k-mesh than the energies' moved an energy of adsorption by up to 0.02 eV (1.6%), a wider cell (where the site was the same) by 0.01 eV (1.2%), and more held layers by 0.09 eV (7.5%), where the percentages are of those energies' mean size.", "method": "Plane-wave PAW DFT. rev-vdW-DF2 made the structures and vibrations, from starts that learned potentials proposed, and r²SCAN+rVV10, optB88-vdW and RPBE are single points on those structures. optB88-vdW is close kin to rev-vdW-DF2, so their agreement shows little, and RPBE has no dispersion, so it binds large fragments too weakly. A star marks what is adsorbed. Each fragment is alone in its cell on a clean face, where a film that grows is crowded and rough. Energies are electronic, with no zero-point energy unless they say so. The slab is Co48Si96, with its lowest 72 atoms held, in a cell of 1.49 nm² by 30 Å, with a dipole correction. Its k-mesh is 2×2 shifted for structures and 3×3 shifted for energies, which are extrapolated from a Gaussian smearing of 0.2 eV. Each energy had a search for lower electronic states. rev-vdW-DF2's also tested for a magnet, and the other methods have spin only where it found one. Free molecules and solids were relaxed in rev-vdW-DF2 too, in cells and meshes of their own, and each method has one cutoff for them and the slab. Atoms count as bonded within 1.22 times the sum of their covalent radii plus 0.1 Å, and hollows of different stacking aren't told apart. Wavenumbers are with the slab held still, so by the reduced mass the stretch of a bond to one of its atoms is too low, by up to about half where that atom is much the lighter.", "search": "The learned potential PET-MAD relaxed 112 starts, which were made by bringing the free molecule down onto the face, so a form that lies behind a barrier isn't among them. It then tried 96 changes to the lowest. Another learned potential relaxed 144 more starts. DFT relaxed 4 of the proposed structures.", "known_errors": ["Against 9 binding energies of H, O and small molecules on Ru, Rh and Ir, derived from measurements, the mean absolute error was 0.33 eV (29% of the mean size) in rev-vdW-DF2, 0.49 (43%) in r²SCAN+rVV10, 0.33 (29%) in optB88-vdW and 0.29 (25%) in RPBE. In rev-vdW-DF2, all of them were too strong. RPBE's error is mostly that of NH₃ and two alkanes, which it binds too weakly or not at all. In rev-vdW-DF2, 7 differences between them of over 0.2 eV (0.61 on average) were 25% off, and 100% had the right sign. So rev-vdW-DF2 missed our pass mark (0.2 eV and 25%, with differences under 50% off and 85% right in sign). Trends between faces are barely tested. No measured case had a halogen, a precursor or a large ligand, or was on Mo or a compound.", "A random 75 early fragments were searched again, about three times as hard and from another seed. In rev-vdW-DF2 that found a state over 0.1 eV lower (3% of a mean formation energy) in 6 of them, by at most 0.8 eV. The larger ones among them had had about 50 to 65 starts on PET-MAD, where later ones have 112."], "adsorption_energy_eV": {"reaction": "SiI3N(C(CH3)(NCH3))(CH3)(g) → SiI3N(C(CH3)(NCH3))(CH3)*", "rev-vdW-DF2": -0.73, "r²SCAN+rVV10": -0.87, "optB88-vdW": -0.86, "RPBE": 0.62, "range": "1.49 eV, 194% of their mean size (0.14 eV without RPBE)", "signs": "differ, but only by RPBE's"}, "formation_energy_eV": {"reaction": "4 CH4(g) + 2 NH3(g) + SiH4(g) + 3 HI(g) → SiI3N(C(CH3)(NCH3))(CH3)* + 10 H2(g)", "rev-vdW-DF2": 1.1, "r²SCAN+rVV10": 1.47, "optB88-vdW": 0.84, "RPBE": 3.93, "range": "3.09 eV, 168% of their mean size (0.63 eV without RPBE)", "signs": "agree"}, "desorption": {"about": "Whole, by detailed balance with an ideal gas, assuming that every collision sticks with no barrier, on 15 sites a nm². It may react sooner. The adsorbate's atoms vibrate harmonically on a rigid slab, with imaginary modes and those under 50 cm⁻¹ raised to that, which understates the entropy of what is loosely bound.", "°C": [200, 300, 400], "rev-vdW-DF2_zero_point_change_on_adsorbing_eV": 0.03, "unbound_at_this_structure_or_too_weakly_bound_for_a_rate_in": ["rev-vdW-DF2", "r²SCAN+rVV10", "optB88-vdW", "RPBE"]}, "in_rev-vdW-DF2": {"bonded": "N to 1 Si", "bonds_to_the_slab_Å": {"N5–Si(s)": [1.95]}, "own_bonds_Å": {"C1–N5": 1.47, "N5–C6": 1.32, "C6–C7": 1.48, "C6–N11": 1.4, "N11–C12": 1.48, "N11–Si16": 1.76, "Si16–I17": 2.46, "Si16–I18": 2.47, "Si16–I19": 2.48}, "bader_charge_e": -0.19, "bader_charges_e": {"C1": 0.29, "N5": -1.34, "C6": 0.96, "C7": -0.02, "N11": -1.44, "C12": 0.31, "Si16": 1.94, "I17": -0.35, "I18": -0.45, "I19": -0.44}, "work_function_eV": {"clean": 5.15, "with_it": 4.19}, "largest_move_of_a_slab_atom_Å": 0.21, "wavenumbers_cm-1": "8 14 17 31 38 53 71 77 81 102 111 131 146 164 177 181 215 242 263 298 330 375 393 433 451 562 614 636 867 932 989 1046 1059 1089 1097 1133 1153 1281 1320 1371 1381 1412 1416 1423 1428 1443 1449 1502 2783 2924 2937 2941 3004 3010 3028 3038 3062", "poses_and_their_eV_above_it_on_the_structures_mesh": [["N to 1 Si", 0.0], ["N to 1 Si", 0.05], ["N to 1 Co and 1 Si; C to 1 Si", 0.07]], "structure_Å": "C1 0.00 0.00 2.57; H2 0.68 0.55 1.90; H3 -1.00 0.45 2.50; H4 0.37 0.07 3.60; N5 0.00 -1.41 2.14; C6 0.04 -2.34 3.06; C7 0.42 -3.73 2.71; H8 -0.31 -4.10 1.96; H9 1.40 -3.77 2.21; H10 0.40 -4.40 3.57; N11 -0.26 -2.05 4.40; C12 0.68 -2.58 5.41; H13 0.47 -3.63 5.68; H14 0.60 -1.97 6.32; H15 1.71 -2.49 5.03; Si16 -1.86 -1.56 4.94; I17 -3.40 -1.53 3.02; I18 -1.69 0.62 6.10; I19 -2.60 -3.25 6.60; Si(s) -0.11 -1.65 0.21"}, "run_times": ["a search for a fragment's poses with the learned potential PET-MAD (163 atoms): 2,286 s on 16 vCPUs (AMD EPYC).", "relaxations with a learned potential, and not DFT (163 atoms): 41 s on one shared H100.", "rev-vdW-DF2 relaxation of a slab, 5 runs (144 to 163 atoms): 66 to 1,155 s each on 16 vCPUs (AMD EPYC, Intel Xeon).", "rev-vdW-DF2 single point on a slab, with a search for lower electronic states, 2 runs (144 atoms): 41 to 635 s each on 16 vCPUs (AMD EPYC).", "r²SCAN+rVV10 single point on a slab, with a search for lower electronic states, 2 runs (144 to 163 atoms): 256 to 806 s each on 16 vCPUs (AMD EPYC, Intel Xeon).", "optB88-vdW single point on a slab, with a search for lower electronic states, 2 runs (144 to 163 atoms): 76 to 98 s each on 16 vCPUs (AMD EPYC).", "RPBE single point on a slab, with a search for lower electronic states, 2 runs (144 to 163 atoms): 65 to 103 s each on 16 vCPUs (AMD EPYC, Intel Xeon).", "a run of the DFT code that needed more memory (163 atoms): 955 s on 16 vCPUs (AMD EPYC).", "rev-vdW-DF2 single point on a slab, with a search for lower electronic states (163 atoms): 920 s on 32 vCPUs (Intel Xeon).", "rev-vdW-DF2 force constants of an adsorbate by finite differences in the DFT code, 4 runs (163 atoms): 874 to 4,784 s each on 16 vCPUs (AMD EPYC, Intel Xeon)."]}